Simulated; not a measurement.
{"series": "on α-cristobalite SiO₂(101) with 4.9 single silanols per nm²: HfCp(NMe₂)₃ binds at O–H and loses L as HL", "what_changes": "which ligand L reacts", "about": "These values are gathered from the members' own records, and the series may have further members that aren't given here. A pair of members is compared in the methods that have both. The methods disagree on it if two put it in opposite orders, each by more than any stated margin, and it's otherwise too close to tell if one is within that margin. Signs are counted likewise. A percentage is null where the mean size is within the margin. Agreement between methods doesn't show that they're right.", "quantities": [{"quantity": "the barrier from the lowest earlier minimum on the surface to the saddle, in eV", "methods_and_checks": ["Plane-wave PAW DFT on slabs in the DFT code, with no zero-point terms. A learned potential proposed the structures, r²SCAN+rVV10 converged them, and any other method is a single point on those. This sort of step missed our check against measurements. Against 4 measured apparent activation energies, of silanes with silica's OH and of water with Al–CH₃, with zero-point terms added, r²SCAN+rVV10 was off by 0.27 eV on average (31% of their mean size), and too low in 2. On the same structures the error was 0.26 eV (30%) in HSE06-D3(BJ), 0.28 eV (33%) in rev-vdW-DF2, 0.48 eV (56%) in RPBE. Of 5 differences over 0.3 eV between those cases, r²SCAN+rVV10 had the right sign in 3, and was off by 0.45 eV (55%) on average. One reference was measured in supercritical CO₂, and one is our slope through two measured rates. No barrier of a metal precursor, or on a nitride, was checked. As a rough test of energies, one molecule's ligand exchanges in r²SCAN+rVV10 released this share of a whole cycle's measured heat, which includes the film's condensation: 72% for Al₂O₃. RPBE has no dispersion term, so can put a state that dispersion binds, as it does a large adsorbed molecule, far too high. The methods' agreement is therefore also counted without it."], "members": [{"member": "Cp", "note": "Its own record lists a doubt. Its path starts with a bond already parted, so its barrier may be only a later part's.", "r²SCAN+rVV10": 0.87, "HSE06-D3(BJ)": 0.95, "rev-vdW-DF2": 0.81, "RPBE": 1.16, "ωB97M-V": 1.08}, {"member": "NMe₂", "note": "Its own record lists a doubt.", "r²SCAN+rVV10": 0.06, "HSE06-D3(BJ)": 0.1, "rev-vdW-DF2": 0.03, "RPBE": 0.02, "ωB97M-V": 0.12}], "agreement": {"margin": 0.03, "all methods but RPBE": {"on_each_member's_sign": {"agree": 1, "disagree": 0, "too_close_to_tell": 1}, "on_each_pair's_order": {"agree": 1, "disagree": 0}}, "all methods": {"on_each_member's_sign": {"agree": 1, "disagree": 0, "too_close_to_tell": 1}, "on_each_pair's_order": {"agree": 1, "disagree": 0}}, "HSE06-D3(BJ) against r²SCAN+rVV10": {"on_each_member's_sign": {"agree": 2, "disagree": 0}, "on_each_pair's_order": {"agree": 1, "disagree": 0}, "mean_difference": 0.06, "mean_absolute_difference_as_percent_of_the_mean_size": 12.9, "mean_absolute_difference_in_changes_between_members_as_percent_of_their_mean_size": 4.9}, "rev-vdW-DF2 against r²SCAN+rVV10": {"on_each_member's_sign": {"agree": 1, "disagree": 0, "too_close_to_tell": 1}, "on_each_pair's_order": {"agree": 1, "disagree": 0}, "mean_difference": -0.045, "mean_absolute_difference_as_percent_of_the_mean_size": 9.7, "mean_absolute_difference_in_changes_between_members_as_percent_of_their_mean_size": 3.7}, "ωB97M-V against r²SCAN+rVV10": {"on_each_member's_sign": {"agree": 2, "disagree": 0}, "on_each_pair's_order": {"agree": 1, "disagree": 0}, "mean_difference": 0.135, "mean_absolute_difference_as_percent_of_the_mean_size": 29.0, "mean_absolute_difference_in_changes_between_members_as_percent_of_their_mean_size": 18.5}, "RPBE against r²SCAN+rVV10": {"on_each_member's_sign": {"agree": 1, "disagree": 0, "too_close_to_tell": 1}, "on_each_pair's_order": {"agree": 1, "disagree": 0}, "mean_difference": 0.125, "mean_absolute_difference_as_percent_of_the_mean_size": 35.5, "mean_absolute_difference_in_changes_between_members_as_percent_of_their_mean_size": 40.7}}}, {"quantity": "the largest rise on the whole way from the reactants to the products, any desorption included, in eV", "methods_and_checks": ["Plane-wave PAW DFT on slabs in the DFT code, with no zero-point terms. A learned potential proposed the structures, r²SCAN+rVV10 converged them, and any other method is a single point on those. This sort of step missed our check against measurements. Against 4 measured apparent activation energies, of silanes with silica's OH and of water with Al–CH₃, with zero-point terms added, r²SCAN+rVV10 was off by 0.27 eV on average (31% of their mean size), and too low in 2. On the same structures the error was 0.26 eV (30%) in HSE06-D3(BJ), 0.28 eV (33%) in rev-vdW-DF2, 0.48 eV (56%) in RPBE. Of 5 differences over 0.3 eV between those cases, r²SCAN+rVV10 had the right sign in 3, and was off by 0.45 eV (55%) on average. One reference was measured in supercritical CO₂, and one is our slope through two measured rates. No barrier of a metal precursor, or on a nitride, was checked. As a rough test of energies, one molecule's ligand exchanges in r²SCAN+rVV10 released this share of a whole cycle's measured heat, which includes the film's condensation: 72% for Al₂O₃. RPBE has no dispersion term, so can put a state that dispersion binds, as it does a large adsorbed molecule, far too high. The methods' agreement is therefore also counted without it."], "members": [{"member": "Cp", "note": "Its own record lists a doubt. Its path starts with a bond already parted, so its barrier may be only a later part's.", "r²SCAN+rVV10": 0.87, "HSE06-D3(BJ)": 0.95, "rev-vdW-DF2": 0.81, "RPBE": 1.55, "ωB97M-V": 1.08}, {"member": "NMe₂", "note": "Its own record lists a doubt.", "r²SCAN+rVV10": 0.71, "HSE06-D3(BJ)": 0.58, "rev-vdW-DF2": 0.59, "RPBE": 0.21, "ωB97M-V": 0.78}], "agreement": {"margin": 0.03, "all methods but RPBE": {"on_each_member's_sign": {"agree": 2, "disagree": 0}, "on_each_pair's_order": {"agree": 1, "disagree": 0}}, "all methods": {"on_each_member's_sign": {"agree": 2, "disagree": 0}, "on_each_pair's_order": {"agree": 1, "disagree": 0}}, "HSE06-D3(BJ) against r²SCAN+rVV10": {"on_each_member's_sign": {"agree": 2, "disagree": 0}, "on_each_pair's_order": {"agree": 1, "disagree": 0}, "mean_difference": -0.025, "mean_absolute_difference_as_percent_of_the_mean_size": 13.3, "mean_absolute_difference_in_changes_between_members_as_percent_of_their_mean_size": 131.2}, "rev-vdW-DF2 against r²SCAN+rVV10": {"on_each_member's_sign": {"agree": 2, "disagree": 0}, "on_each_pair's_order": {"agree": 1, "disagree": 0}, "mean_difference": -0.09, "mean_absolute_difference_as_percent_of_the_mean_size": 11.4, "mean_absolute_difference_in_changes_between_members_as_percent_of_their_mean_size": 37.5}, "ωB97M-V against r²SCAN+rVV10": {"on_each_member's_sign": {"agree": 2, "disagree": 0}, "on_each_pair's_order": {"agree": 1, "disagree": 0}, "mean_difference": 0.14, "mean_absolute_difference_as_percent_of_the_mean_size": 17.7, "mean_absolute_difference_in_changes_between_members_as_percent_of_their_mean_size": 87.5}, "RPBE against r²SCAN+rVV10": {"on_each_member's_sign": {"agree": 2, "disagree": 0}, "on_each_pair's_order": {"agree": 1, "disagree": 0}, "mean_difference": 0.09, "mean_absolute_difference_as_percent_of_the_mean_size": 74.7, "mean_absolute_difference_in_changes_between_members_as_percent_of_their_mean_size": 737.5}}}, {"quantity": "the saddle's energy from the gas, in eV", "methods_and_checks": ["Plane-wave PAW DFT on slabs in the DFT code, with no zero-point terms. A learned potential proposed the structures, r²SCAN+rVV10 converged them, and any other method is a single point on those. This sort of step missed our check against measurements. Against 4 measured apparent activation energies, of silanes with silica's OH and of water with Al–CH₃, with zero-point terms added, r²SCAN+rVV10 was off by 0.27 eV on average (31% of their mean size), and too low in 2. On the same structures the error was 0.26 eV (30%) in HSE06-D3(BJ), 0.28 eV (33%) in rev-vdW-DF2, 0.48 eV (56%) in RPBE. Of 5 differences over 0.3 eV between those cases, r²SCAN+rVV10 had the right sign in 3, and was off by 0.45 eV (55%) on average. One reference was measured in supercritical CO₂, and one is our slope through two measured rates. No barrier of a metal precursor, or on a nitride, was checked. As a rough test of energies, one molecule's ligand exchanges in r²SCAN+rVV10 released this share of a whole cycle's measured heat, which includes the film's condensation: 72% for Al₂O₃. RPBE has no dispersion term, so can put a state that dispersion binds, as it does a large adsorbed molecule, far too high. The methods' agreement is therefore also counted without it."], "members": [{"member": "Cp", "note": "Its own record lists a doubt. Its path starts with a bond already parted, so its barrier may be only a later part's.", "r²SCAN+rVV10": -0.22, "HSE06-D3(BJ)": -0.18, "rev-vdW-DF2": -0.13, "RPBE": 1.55, "ωB97M-V": -0.02}, {"member": "NMe₂", "note": "Its own record lists a doubt.", "r²SCAN+rVV10": -1.04, "HSE06-D3(BJ)": -1.07, "rev-vdW-DF2": -0.93, "RPBE": 0.21, "ωB97M-V": -0.98}], "agreement": {"margin": 0.03, "all methods but RPBE": {"on_each_member's_sign": {"agree": 1, "disagree": 0, "too_close_to_tell": 1}, "on_each_pair's_order": {"agree": 1, "disagree": 0}}, "all methods": {"on_each_member's_sign": {"agree": 0, "disagree": 2}, "on_each_pair's_order": {"agree": 1, "disagree": 0}}, "HSE06-D3(BJ) against r²SCAN+rVV10": {"on_each_member's_sign": {"agree": 2, "disagree": 0}, "on_each_pair's_order": {"agree": 1, "disagree": 0}, "mean_difference": 0.005, "mean_absolute_difference_as_percent_of_the_mean_size": 5.6, "mean_absolute_difference_in_changes_between_members_as_percent_of_their_mean_size": 8.5}, "rev-vdW-DF2 against r²SCAN+rVV10": {"on_each_member's_sign": {"agree": 2, "disagree": 0}, "on_each_pair's_order": {"agree": 1, "disagree": 0}, "mean_difference": 0.1, "mean_absolute_difference_as_percent_of_the_mean_size": 15.9, "mean_absolute_difference_in_changes_between_members_as_percent_of_their_mean_size": 2.4}, "ωB97M-V against r²SCAN+rVV10": {"on_each_member's_sign": {"agree": 1, "disagree": 0, "too_close_to_tell": 1}, "on_each_pair's_order": {"agree": 1, "disagree": 0}, "mean_difference": 0.13, "mean_absolute_difference_as_percent_of_the_mean_size": 20.6, "mean_absolute_difference_in_changes_between_members_as_percent_of_their_mean_size": 17.1}, "RPBE against r²SCAN+rVV10": {"on_each_member's_sign": {"agree": 0, "disagree": 2}, "on_each_pair's_order": {"agree": 1, "disagree": 0}, "mean_difference": 1.51, "mean_absolute_difference_as_percent_of_the_mean_size": 239.7, "mean_absolute_difference_in_changes_between_members_as_percent_of_their_mean_size": 63.4}}}, {"quantity": "the adsorption energy, in eV", "methods_and_checks": ["Plane-wave PAW DFT on slabs in the DFT code, with no zero-point terms. A learned potential proposed the structures, r²SCAN+rVV10 converged them, and any other method is a single point on those. This sort of step missed our check against measurements. Against 4 measured apparent activation energies, of silanes with silica's OH and of water with Al–CH₃, with zero-point terms added, r²SCAN+rVV10 was off by 0.27 eV on average (31% of their mean size), and too low in 2. On the same structures the error was 0.26 eV (30%) in HSE06-D3(BJ), 0.28 eV (33%) in rev-vdW-DF2, 0.48 eV (56%) in RPBE. Of 5 differences over 0.3 eV between those cases, r²SCAN+rVV10 had the right sign in 3, and was off by 0.45 eV (55%) on average. One reference was measured in supercritical CO₂, and one is our slope through two measured rates. No barrier of a metal precursor, or on a nitride, was checked. As a rough test of energies, one molecule's ligand exchanges in r²SCAN+rVV10 released this share of a whole cycle's measured heat, which includes the film's condensation: 72% for Al₂O₃. RPBE has no dispersion term, so can put a state that dispersion binds, as it does a large adsorbed molecule, far too high. The methods' agreement is therefore also counted without it."], "members": [{"member": "Cp", "note": "Its own record lists a doubt. Its path starts with a bond already parted, so its barrier may be only a later part's.", "r²SCAN+rVV10": -1.09, "HSE06-D3(BJ)": -1.13, "rev-vdW-DF2": -0.94, "RPBE": 0.39, "ωB97M-V": -1.1}, {"member": "NMe₂", "note": "Its own record lists a doubt.", "r²SCAN+rVV10": -1.1, "HSE06-D3(BJ)": -1.16, "rev-vdW-DF2": -0.96, "RPBE": 0.19, "ωB97M-V": -1.1}], "agreement": {"margin": 0.03, "all methods but RPBE": {"on_each_member's_sign": {"agree": 2, "disagree": 0}, "on_each_pair's_order": {"agree": 0, "disagree": 0, "too_close_to_tell": 1}}, "all methods": {"on_each_member's_sign": {"agree": 0, "disagree": 2}, "on_each_pair's_order": {"agree": 0, "disagree": 0, "too_close_to_tell": 1}}, "HSE06-D3(BJ) against r²SCAN+rVV10": {"on_each_member's_sign": {"agree": 2, "disagree": 0}, "on_each_pair's_order": {"agree": 0, "disagree": 0, "too_close_to_tell": 1}, "mean_difference": -0.05, "mean_absolute_difference_as_percent_of_the_mean_size": 4.6, "mean_absolute_difference_in_changes_between_members_as_percent_of_their_mean_size": null}, "rev-vdW-DF2 against r²SCAN+rVV10": {"on_each_member's_sign": {"agree": 2, "disagree": 0}, "on_each_pair's_order": {"agree": 0, "disagree": 0, "too_close_to_tell": 1}, "mean_difference": 0.145, "mean_absolute_difference_as_percent_of_the_mean_size": 13.2, "mean_absolute_difference_in_changes_between_members_as_percent_of_their_mean_size": null}, "ωB97M-V against r²SCAN+rVV10": {"on_each_member's_sign": {"agree": 2, "disagree": 0}, "on_each_pair's_order": {"agree": 0, "disagree": 0, "too_close_to_tell": 1}, "mean_difference": -0.005, "mean_absolute_difference_as_percent_of_the_mean_size": 0.5, "mean_absolute_difference_in_changes_between_members_as_percent_of_their_mean_size": null}, "RPBE against r²SCAN+rVV10": {"on_each_member's_sign": {"agree": 0, "disagree": 2}, "on_each_pair's_order": {"agree": 0, "disagree": 0, "too_close_to_tell": 1}, "mean_difference": 1.39, "mean_absolute_difference_as_percent_of_the_mean_size": 126.5, "mean_absolute_difference_in_changes_between_members_as_percent_of_their_mean_size": null}}}, {"quantity": "the reaction energy, in eV", "methods_and_checks": ["Plane-wave PAW DFT on slabs in the DFT code, with no zero-point terms. A learned potential proposed the structures, r²SCAN+rVV10 converged them, and any other method is a single point on those. This sort of step missed our check against measurements. Against 4 measured apparent activation energies, of silanes with silica's OH and of water with Al–CH₃, with zero-point terms added, r²SCAN+rVV10 was off by 0.27 eV on average (31% of their mean size), and too low in 2. On the same structures the error was 0.26 eV (30%) in HSE06-D3(BJ), 0.28 eV (33%) in rev-vdW-DF2, 0.48 eV (56%) in RPBE. Of 5 differences over 0.3 eV between those cases, r²SCAN+rVV10 had the right sign in 3, and was off by 0.45 eV (55%) on average. One reference was measured in supercritical CO₂, and one is our slope through two measured rates. No barrier of a metal precursor, or on a nitride, was checked. As a rough test of energies, one molecule's ligand exchanges in r²SCAN+rVV10 released this share of a whole cycle's measured heat, which includes the film's condensation: 72% for Al₂O₃. RPBE has no dispersion term, so can put a state that dispersion binds, as it does a large adsorbed molecule, far too high. The methods' agreement is therefore also counted without it."], "members": [{"member": "Cp", "note": "Its own record lists a doubt. Its path starts with a bond already parted, so its barrier may be only a later part's.", "r²SCAN+rVV10": -0.98, "HSE06-D3(BJ)": -1.06, "rev-vdW-DF2": -0.94, "RPBE": -0.33, "ωB97M-V": -0.99}, {"member": "NMe₂", "note": "Its own record lists a doubt.", "r²SCAN+rVV10": -1.8, "HSE06-D3(BJ)": -1.89, "rev-vdW-DF2": -1.65, "RPBE": -0.83, "ωB97M-V": -1.83}], "agreement": {"margin": 0.03, "all methods but RPBE": {"on_each_member's_sign": {"agree": 2, "disagree": 0}, "on_each_pair's_order": {"agree": 1, "disagree": 0}}, "all methods": {"on_each_member's_sign": {"agree": 2, "disagree": 0}, "on_each_pair's_order": {"agree": 1, "disagree": 0}}, "HSE06-D3(BJ) against r²SCAN+rVV10": {"on_each_member's_sign": {"agree": 2, "disagree": 0}, "on_each_pair's_order": {"agree": 1, "disagree": 0}, "mean_difference": -0.085, "mean_absolute_difference_as_percent_of_the_mean_size": 6.1, "mean_absolute_difference_in_changes_between_members_as_percent_of_their_mean_size": 1.2}, "rev-vdW-DF2 against r²SCAN+rVV10": {"on_each_member's_sign": {"agree": 2, "disagree": 0}, "on_each_pair's_order": {"agree": 1, "disagree": 0}, "mean_difference": 0.095, "mean_absolute_difference_as_percent_of_the_mean_size": 6.8, "mean_absolute_difference_in_changes_between_members_as_percent_of_their_mean_size": 13.4}, "ωB97M-V against r²SCAN+rVV10": {"on_each_member's_sign": {"agree": 2, "disagree": 0}, "on_each_pair's_order": {"agree": 1, "disagree": 0}, "mean_difference": -0.02, "mean_absolute_difference_as_percent_of_the_mean_size": 1.4, "mean_absolute_difference_in_changes_between_members_as_percent_of_their_mean_size": 2.4}, "RPBE against r²SCAN+rVV10": {"on_each_member's_sign": {"agree": 2, "disagree": 0}, "on_each_pair's_order": {"agree": 1, "disagree": 0}, "mean_difference": 0.81, "mean_absolute_difference_as_percent_of_the_mean_size": 58.3, "mean_absolute_difference_in_changes_between_members_as_percent_of_their_mean_size": 39.0}}}]}